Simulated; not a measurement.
{"formula": "TiAgZnIn", "space_group": "P4mm", "property": "relaxed structure and formation energy", "method": {"name": "r²SCAN", "program": "dft", "known_error": "On alloys and other crystals with few anions or none in our tests, it missed measured formation enthalpies by 0.05 eV per atom and volumes by 1.5% on average. Its competing phases and elements may have used any of our builds. Put on one zero, their energies agreed within 0.13 meV per atom in nine of ten, but about one magnetic run in fifty ended in another state."}, "notes": ["A learned potential took the relaxation's first steps, and DFT finished it. No distortion of lower symmetry was looked for, except any that an order of spins or orbitals brings, so the crystal may be unstable against one.", "The hull is built from a list of measured and predicted phases of these elements, in the same method. Most of those were relaxed by a learned potential and then loosely by DFT, which in a few left the potential's cell as it was.", "In our tests the cohesive energies of 22 transition metals missed by 0.4 eV per atom on average, and a compound carries its elements' errors in proportion.", "The states at the Fermi level are averaged over about 0.1 eV.", "Our list of phases has no other structure of this formula, so none was compared.", "r²SCAN can give a metal moments that are too large, or that the real one lacks, and can choose the wrong order."], "structure": {"cell": {"a": 2.995, "c": 7.785}, "sites": [["Ti", "1a", 0, 0, 0], ["Ag", "1a", 0, 0, 0.4461], ["Zn", "1b", 0.5, 0.5, 0.2256], ["In", "1b", 0.5, 0.5, 0.7209]], "relaxed_in": "r²SCAN", "before_relaxation": {"source": "a calculated one from the Alexandria database", "space_group": "P4mm", "cell": {"a": 3.022, "c": 7.792}, "sites": [["Ti", "1a", 0, 0, 0], ["Ag", "1a", 0, 0, 0.4481], ["Zn", "1b", 0.5, 0.5, 0.2229], ["In", "1b", 0.5, 0.5, 0.7267]]}}, "values": {"formation_energy_eV_per_atom": -0.145, "energy_above_hull_meV_per_atom": 61, "cohesive_energy_eV_per_atom": 3.0, "band_gap_eV": 0.0, "states_at_fermi_level_per_eV_per_atom": 0.31, "unenhanced_sommerfeld_coefficient_mJ_per_K2_per_mol_of_atoms": 0.72, "density_g_per_cm3": 7.99, "volume_Å3_per_atom": 17.45, "magnetic_order": "antiferromagnetic", "kind_of_order_is_decided_in_this_method": true, "net_moment_μB_per_formula_unit": 0.0, "dimensions_of_bonding": 3, "is_polar": true, "nearest_neighbours_Å": {"Ag–Zn": 2.73, "Ti–Zn": 2.75, "In–In": 2.99}, "neighbours": {"Ti": "4 Zn at 2.75 Å, 4 Ti at 2.99 Å and 4 In at 3.03 Å", "Ag": "4 Zn at 2.73 Å, 4 Ag at 2.99 Å and 4 In at 3.01 Å [cuboctahedron]", "Zn": "4 Ag at 2.73 Å, 4 Ti at 2.75 Å and 4 Zn at 2.99 Å [cuboctahedron]", "In": "4 In at 2.99 Å, 4 Ag at 3.01 Å and 4 Ti at 3.03 Å [cuboctahedron]"}, "shortest_distances_of_other_pairs_Å": {"Ti–Ag": 3.47, "Zn–In": 3.86}, "lowest_mixture_of_other_formulas": [{"formula": "TiZn2", "space_group": "P6_3/mmc", "share_of_atoms": 0.321, "formation_energy_eV_per_atom": -0.29, "structure_is_from": "the Materials Project"}, {"formula": "Ag7In", "space_group": "Fm-3m", "share_of_atoms": 0.286, "formation_energy_eV_per_atom": -0.032, "structure_is_from": "Alexandria"}, {"formula": "Ti2In5", "space_group": "P4/mbm", "share_of_atoms": 0.25, "formation_energy_eV_per_atom": -0.251, "structure_is_from": "the Materials Project"}, {"formula": "Ti2ZnIn", "space_group": "P4/mmm", "share_of_atoms": 0.143, "formation_energy_eV_per_atom": -0.283, "structure_is_from": "Alexandria"}], "energy_above_that_mixture_meV_per_atom": 61}, "notes_on_the_results": {"notes": ["The formation energy is relative to ω-Ti (lower in r²SCAN than its usual form), fcc Ag, hcp Zn and tetragonal In."]}, "run_times": {"relaxation_and_ground_state": ["The learned potential PET-MAD, first guess at the structure, which DFT may not use (4 atoms): 10 s on 4 vCPUs (Intel Xeon).", "r²SCAN single point, 12 runs: from 7 s (4 atoms, 432 k-points, light settings) to 50 s (16 atoms, 144 k-points, spin-polarised, light settings) on 4 vCPUs (AMD EPYC), summing to 3.5 min.", "r²SCAN single point, 4 runs (spin-polarised): from 11 s (16 atoms, 144 k-points, light settings) to 66 s (16 atoms, 768 k-points) on 16 vCPUs, summing to 2.2 min.", "r²SCAN relaxation, 2 runs (4 atoms, 576 k-points, spin-polarised): 18 s (5 steps) and 25 s (6 steps) on 4 vCPUs (AMD EPYC).", "r²SCAN relaxation, 3 runs (spin-polarised, 5 steps): from 25 s (4 atoms, 3,072 k-points) to 45 s (4 atoms, 2,904 k-points) on 16 vCPUs (AMD EPYC), summing to 1.8 min.", "r²SCAN single point with band energies (8 atoms, 1,536 k-points, bands at 169 k-points, spin-polarised): 38 s on 16 vCPUs (AMD EPYC).", "Together these used 92 vCPU-minutes."]}}